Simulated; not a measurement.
{"film": "amorphous In–Ga–Zn oxide (In:Ga:Zn = 3:2:1)", "defect": "an oxygen vacancy", "series": "Oxygen vacancies in amorphous In–Ga–Zn oxide (In:Ga:Zn = 3:2:1), from site to site", "method": "Plane-wave PAW DFT in our DFT code, at the one k-point (¼, ¼, ¼) and at the film's own fixed lattice. r²SCAN found the structures, with the middle of a smooth cutoff at 330 eV in the searches and then at 540 eV. HSE06, DD-PBE0 and HISS are single points at those structures, at 510 eV. DD-PBE0 has 1/ε∞ = 0.267 of exact exchange, by the film's calculated ε∞, and HISS is a double range-separated hybrid. An even number of electrons was relaxed without spin, and then tested for a lower magnetic state in r²SCAN, but in the hybrids only at saddles with a narrow gap. \"HSE06, relaxed\" is no single point, but has each structure converged again in HSE06. At each charge DFT relaxed starting structures about the site, and for a full shell that stayed there a learned potential proposed more. The lowest form at the site was taken, which needn't be the lowest in the cell. Where hops were searched, it then settled, step by step, into any lower minimum that it reaches with its electrons kept, either over less than 0.2 eV or, if that minimum is no hop away, by a way no higher than its lowest hop. Values are for the settled form unless they say otherwise. A vacancy lies at that O site of the perfect film which is left over when all O are matched to those by the least movement, so it can move while trapped electrons stay on some of the same metals. An ionised one often settles at another site, and its main level then includes that move. Annealing, which wasn't done, would let an ionised one find lower sites and the glass close up further about it, and so raise its levels. A formation energy has the Fermi level at the conduction edge, counts O from ½O₂ and H from ½H₂ at rest, and has Kumagai and Oba's correction for a charge's images. A level (q/q′) is the Fermi level at which those charges tie. Levels are counted from the same method's conduction edge in the perfect cell, with its atoms at rest, so a negative one is in the gap and a positive one in the band. That edge is at Γ, from a 2×2×2 mesh. Electrons that spread over more than a quarter of the atoms are the band's, and give no value. Atoms' shares and charges, lengths and harmonic wavenumbers are r²SCAN's. A free energy adds the ideal gas and three modes for each atom that comes or goes, and no other change in the film's vibrations or edges. To see whether the glass itself had relaxed, each full shell's form was undone, with any missing O put back in the best of up to 25 holes. A form one hop away wasn't, and may include such a gain. It's the end of one of the lowest few hops, and others may end lower. In, Ga and Zn count as bonded to O within 2.65, 2.35 and 2.5 Å, and to H within 2.45, 2.2 and 2.25. A bond to O is broken or made if it passes that by 0.15 Å on both sides. Coordinates are in Å from the O, the vacant site, the H or the middle of two H.", "film's_making": "The film is modelled by 8 cubic, periodic and stoichiometric cells of 174 atoms, with no surface and no hydrogen of their own. A learned potential cooled each from a melt, at 10 K/ps from 1,900 to 700 K, at no pressure. r²SCAN relaxed the cells to zero pressure, though a cube keeps a shear stress of about 1 GPa, and aged them: it put a vacancy (neutral, and +2) or a proton at each O, or a hydride beside each metal atom, relaxed, undid that and relaxed again, and kept any form that was over 0.04 eV lower with no O–O or metal–metal bond. A wider search can still find lower ones. A sputtered or ALD film isn't made so, and its structure may differ.", "known_errors": "At 34 sites r²SCAN's search was repeated with twice the effort and another seed. Of their 60 forms, 49 kept their energy within 0.05 eV. Seven came out lower, by up to 0.4 eV (about 30% of r²SCAN's gap), and four higher, by up to 0.75. Forms in five compositions were relaxed again in cells eight times as large, in r²SCAN at the lower cutoff and with no new search. Some bare vacancies then gave their electrons to the band, and fell by 0.4 to 1.5 eV (30% of r²SCAN's gap or more), so the small cell can hold forms that a film wouldn't. They were all three neutral ones whose filled level lay within 0.3 eV of the conduction edge, three of 13 from there to 0.7, and seven of nine at +1 within 0.6, but none of 13 deeper forms. With electrons kept at the defect, 39 levels moved by 0.05 eV (root mean square; 4% of that gap), and 81 formation energies by 0.06, but 20 others, in which more than five atoms move over 0.5 Å, by 0.18 (15%). At the same structures, 16 r²SCAN levels differed in VASP by 0.04 eV, and 40 formation energies by 0.07 (root mean squares; 3 and 5% of the gap). From each method's conduction edge, 29 levels lay on average 0.57 eV higher in r²SCAN than in the RPA with G₀W₀'s edge, and 0.40 higher in HSE06 (19 and 14% of G₀W₀'s gap). DD-PBE0's and HISS's differed from the RPA's by 2 and 5% of it (root mean squares), though their gaps are 17% wider. Where the ionised vacancy barely stays at its site, how far it settles depends on the search. ", "lab_check": "We found no measured thermodynamic level or formation energy of this defect in an amorphous film, so those and their trends with composition are unchecked. In crystalline ZnO, each method makes the vacancy deep, with no stable +1 charge, as is observed. Its filled level's depth there was 32% (1.0 eV) less than its absorption peak's energy in HSE06, which misses our bar of 0.8 eV, and 9 to 11% less in DD-PBE0 and HISS. With no bar set, 53 neutral vacancies' filled levels in amorphous InGaZnO₄ were compared with the mean optical depths of states in two sorts of transistor, which were put down to vacancies only by comparison with DFT. On average HSE06's were 17 and 31% too shallow, DD-PBE0's 36 and 13% too deep, and HISS's within 15%. HSE06's gap of amorphous InGaZnO₄ is 21% under measured ones, and DD-PBE0's and HISS's are 8 to 9% over.", "cell": {"atoms": "In36 Ga24 Zn12 O102", "side_Å": 13.09, "film's_density_g/cm³": 6.15}, "site": "cell 6, site 118 (GaZn3), an O that was chosen at random, apart from its cell's others", "that_O_in_the_perfect_film": {"its_metals_(and_how_many_O_each_has)": "Ga at 1.85 Å (4 O), Zn at 1.98 Å (5 O), Zn at 2.09 Å (4 O), Zn at 2.17 Å (5 O)", "Bader_charge_e": -1.31, "electron's_potential_energy_over_the_mean_at_O_eV": 0.36, "atoms_within_3.5_Å_xyz": "O 0.00 0.00 0.00; Ga 1.66 -0.30 -0.78; Zn -1.47 0.18 -1.31; Zn -0.43 -0.93 1.82; Zn 0.94 1.44 1.31; O 2.56 0.88 0.37; O -0.77 -1.77 -2.14; O -0.44 2.70 0.94; O 0.72 0.27 2.83; O 0.33 -2.61 1.34; O 1.99 -2.10 -0.98; O 1.87 0.19 -2.57; O -2.65 1.66 -0.64; In 0.07 -3.18 -0.66; O -0.83 1.05 -3.04; Ga -2.25 2.46 0.91; O -2.25 -1.51 2.19"}, "cell's_gap_eV": {"r²SCAN": 1.32, "HSE06": 2.42, "DD-PBE0": 3.28, "HISS": 3.38, "HSE06, relaxed": 2.48}, "calculated_static_permittivity_in_the_correction": 14.0, "charges": [{"charge": "+2", "starting_structures": "29, of which 4 went to another place or bonding", "film's_change": {"furthest_move": "O by 0.90 Å", "move_over_0.5_Å": "5 O, 1 Ga and 1 Zn", "bonds_broken": "2 In–O and 1 Ga–O", "bonds_made": "2 In–O and 1 Ga–O"}, "atoms_within_3.5_Å_xyz": "Zn -1.71 0.20 -1.60; O 0.60 -2.04 1.09; Zn 0.93 1.53 1.70; O 2.31 0.78 0.62; Zn -0.52 -1.14 2.31; Ga 2.53 -0.20 -0.91; O -0.75 -1.59 -2.06; O -0.43 2.58 0.94; In 0.22 -2.99 -0.70; O 0.57 0.21 3.04; O 2.21 -1.99 -1.15; O -2.67 1.63 -0.65; O 2.00 0.26 -2.62; O -0.80 1.09 -3.06; Ga -2.24 2.42 0.91", "formation_energy_eV": {"r²SCAN": 2.72, "HSE06": 2.94, "DD-PBE0": 3.71, "HISS": 4.04, "HSE06, relaxed": 3.08}, "of_which_the_images'_correction_in_r²SCAN_eV": 0.3, "a_lower_form_one_hop_away": {"hop": "the vacancy moves", "barrier_in_r²SCAN_eV": 0.26, "formation_energy_eV": {"r²SCAN": 2.17, "HSE06": 2.37, "DD-PBE0": 3.14, "HISS": 3.47, "HSE06, relaxed": 2.46}}}, {"charge": "+1", "starting_structures": "3, of which 3 gave electrons to the conduction band", "no_form": "r²SCAN found none here, and the hybrids weren't tried."}, {"charge": "0", "starting_structures": "35, of which 10 gave electrons to the conduction band", "trapped_electrons": {"of_the_highest_filled_level": "Ga with 3 O has 22% (and gains 0.67 e), Zn with 3 O has 19% (and gains 0.43 e)", "closest_of_those_metals": "Ga–Zn at 2.51 Å, against 3.21 in the perfect film"}, "film's_change": {"furthest_move": "Zn by 0.58 Å", "move_over_0.5_Å": "1 Zn and 1 O", "bonds_broken": "1 Zn–O"}, "atoms_within_3.5_Å_xyz": "Zn -0.94 0.38 -1.19; Ga 1.48 -0.21 -0.85; Zn 1.09 1.50 1.39; Zn -0.50 -0.97 2.21; O 0.50 -2.20 1.18; O 2.55 0.86 0.35; O -0.42 2.58 0.99; O -0.89 -1.64 -2.08; O -2.51 1.28 -0.49; O 0.73 0.31 2.86; O 1.95 -2.01 -1.16; In 0.05 -3.09 -0.67; O 1.93 0.28 -2.66; O -0.77 1.14 -3.07; Ga -2.24 2.37 0.93", "trapped_electrons'_Kohn–Sham_level_eV": {"r²SCAN": -0.4, "HSE06": -0.91, "DD-PBE0": -1.68, "HISS": -1.37, "HSE06, relaxed": -1.06}, "formation_energy_eV": {"r²SCAN": 4.02, "HSE06": 3.93, "DD-PBE0": 3.99, "HISS": 4.41, "HSE06, relaxed": 3.95}}], "level_(+2/0)_from_the_conduction_edge_eV": {"r²SCAN": 0.65, "HSE06": 0.5, "DD-PBE0": 0.14, "HISS": 0.19, "HSE06, relaxed": 0.44}, "that_level_with_the_lower_forms_one_hop_away_eV": {"r²SCAN": 0.92, "HSE06": 0.78, "DD-PBE0": 0.42, "HISS": 0.47, "HSE06, relaxed": 0.75}, "stable_charge_at_the_conduction_edge,_before_any_hop": {"r²SCAN": "+2", "HSE06": "+2", "DD-PBE0": "+2", "HISS": "+2", "HSE06, relaxed": "+2"}, "those_methods_agree_on_it": true, "notes": ["At charge 0, r²SCAN's search found a way under 0.2 eV high on which it gives electrons to the conduction band."], "note_on_the_runs": "A run of rough relaxations has up to four, with the time of all and the steps of the longest.", "run_times": ["rough r²SCAN relaxations of a search, in our DFT code, 29 runs (173 to 174 atoms): 59 to 623 s each on 8 vCPUs (AMD EPYC).", "relaxations with a learned potential, and not DFT, 2 runs (173 atoms): 6 to 8 s each on one shared H100.", "r²SCAN relaxation and single point, in our DFT code, 4 runs (173 to 174 atoms): 155 to 265 s each on 8 vCPUs (AMD EPYC).", "single points in HSE06, DD-PBE0, HISS, with the search for lower states, in our DFT code, 2 runs (173 atoms): 819 to 930 s each on 16 vCPUs (AMD EPYC, Intel Xeon).", "HSE06 relaxation and single point, in our DFT code, 2 runs (173 atoms): 403 to 617 s each on 16 vCPUs (AMD EPYC).", "the molecule O₂ in each method, in our DFT code (2 atoms): 291 s on 8 vCPUs (AMD EPYC).", "r²SCAN force constants by finite differences, in our DFT code (174 atoms): 151 s on 8 vCPUs (AMD EPYC).", "single points in HSE06, DD-PBE0, HISS, with the search for lower states, in our DFT code (174 atoms): 38 s on one H200.", "HSE06 relaxation and single point, in our DFT code (174 atoms): 22 s on one H200.", "single points in r²SCAN, HSE06, DD-PBE0, HISS, with the search for lower states, in our DFT code (174 atoms): 124 s on one H200.", "single points in HSE06, with the search for lower states, in our DFT code (174 atoms): 36 s on one H200."]}